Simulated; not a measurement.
{"formula": "Ca2Rh", "space_group": "I4/mmm", "property": "orbital make-up of the electronic states", "method": {"name": "r²SCAN+rVV10, with Löwdin's projections of the states", "program": "our DFT code", "known_error": "In our tests on 61 crystals, our DFT code and VASP agreed within 0.05 eV on a centre and 1 point on a share nine times in ten, but another choice of orbitals often changes a share by 10 to 60% of itself, and typically moves a centre by 0.1 eV, or by 0.3 for an early metal's d and 0.7 for a metal's p."}, "notes": ["Our DFT code projects the states on free atoms' orbitals, made orthogonal by Löwdin's method, and our own script averages over energy, so counts and shares are approximate.", "A shell's centre is the mean energy of the middle 80% of its filled states, over all its element's atoms, and its marks are the means around their 10% and 90% points. Its count includes its share of the bonds, so a formally empty shell has one too.", "Energies are from the Fermi level, and states are counted down to −12 eV. A shell may have gaps between its marks, so its centre is a mean and needn't be a level. Weight in a distant band can pull a mark far out, and the centre too.", "Densities of states are of both spins, and are converged to about 5%, except beside narrow peaks and in dips. Those at the Fermi level are averaged over about 0.1 eV, so beside a steep edge they take in its tail.", "The rest of the states lies in shells that aren't named, such as most elements' outer s, or in no orbital, as between the atoms. Most metals' empty p shells aren't projected on, so their neighbours' counts and shares take in part of that weight.", "The empty d shell of Ca is projected on for the shares, and not for the counts.", "The d shell of Ca is wide enough to take in part of the neighbours' states, so its weight at the Fermi level can be too high."], "caution": "The crystal's structure or ground state is in some doubt; see the notes after the results.", "structure": {"cell": {"a": 3.441, "c": 13.415}, "sites": [["Ca", "4e", 0, 0, 0.3775], ["Rh", "2a", 0, 0, 0]], "relaxed_in": "r²SCAN+rVV10", "starting_structure": "a calculated one from the Alexandria database"}, "values": {"filled_shells": {"Rh 4d": {"electrons_per_atom": 9.0, "centre_eV": -1.87, "lower_mark_eV": -2.5, "upper_mark_eV": -1.2}}, "states_at_the_fermi_level_per_eV_per_atom": 0.49, "mean_states_per_eV_per_atom_in_ranges_from_the_fermi_level": {"−1.5 to 0 eV": 0.81, "−0.3 to 0 eV": 0.48, "0 to 0.3 eV": 0.53, "0 to 1.5 eV": 0.65}, "shares_at_the_fermi_level_percent": {"Ca 3d": 46, "Rh 4d": 15, "the rest": 39}, "states_at_the_fermi_level_per_eV_per_atom_of_its_element": {"Ca 3d": 0.34, "Rh 4d": 0.23}}, "ground_state": {"method": "r²SCAN+rVV10", "program": "our DFT code", "energy_above_hull_meV_per_atom": 40, "magnetic_order": "none"}, "notes_on_the_results": {"notes": ["Within 1.5 eV of the Fermi level the density of states, per eV and atom and averaged over about 0.1 eV, is highest (2.27) at the lower end of that range. Within 1.5 eV of the Fermi level it is lowest (0.47) at −0.40 eV.", "The remaining notes are on the crystal's structure and ground state.", "Another structure of this formula, one from Alexandria in space group I4/mcm, lies 23 meV per atom below the crystal."]}, "run_times": {"this_property": ["Our DFT code, r²SCAN+rVV10 single point with density of states, 2 runs (3 atoms, 11×11×11 k-mesh, 20×20×20 k-mesh for the density of states): 11 to 18 s each on 16 vCPUs (Intel Xeon).", "Of these, the runs added for the analysis of the shells (methods run: r²SCAN+rVV10) used 2.9 vCPU-minutes.", "Of these, the runs added for the analysis of the Fermi level (methods run: r²SCAN+rVV10) used 4.8 vCPU-minutes.", "A calculation may also rest on runs that weren't added for it."]}}